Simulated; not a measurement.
{"formula": "ZrTiCS", "space_group": "P6_3mc", "property": "orbital make-up of the electronic states", "method": {"name": "r²SCAN, with Löwdin's projections of the states", "program": "our DFT code", "known_error": "In our tests on 61 crystals, our DFT code and VASP agreed within 0.05 eV on a centre and 1 point on a share nine times in ten, but another choice of orbitals often changes a share by 10 to 60% of itself, and typically moves a centre by 0.1 eV, or by 0.3 for an early metal's d and 0.7 for a metal's p."}, "notes": ["Our DFT code projects the states on free atoms' orbitals, made orthogonal by Löwdin's method, and our own script averages over energy, so counts and shares are approximate.", "A shell's centre is the mean energy of the middle 80% of its filled states, over all its element's atoms, and its marks are the means around their 10% and 90% points. Its count includes its share of the bonds, so a formally empty shell has one too.", "Energies are from the Fermi level, and states are counted down to −17 eV. A shell may have gaps between its marks, so its centre is a mean and needn't be a level. Weight in a distant band can pull a mark far out, and the centre too.", "Densities of states are of both spins, and are converged to about 5%, except beside narrow peaks and in dips. Those at the Fermi level are averaged over about 0.1 eV, so beside a steep edge they take in its tail.", "The rest of the states lies in shells that aren't named, such as most elements' outer s, or in no orbital, as between the atoms. Most metals' empty p shells aren't projected on, so their neighbours' counts and shares take in part of that weight."], "values": {"filled_shells": {"Zr 4d": {"electrons_per_atom": 3.0, "centre_eV": null, "lower_mark_eV": null, "upper_mark_eV": -0.7}, "Ti 3d": {"electrons_per_atom": 2.8, "centre_eV": -3.09, "lower_mark_eV": -7.8, "upper_mark_eV": -0.6}, "C 2p": {"electrons_per_atom": 3.4, "centre_eV": -3.55, "lower_mark_eV": -5.1, "upper_mark_eV": -2.7}, "S 3p": {"electrons_per_atom": 4.6, "centre_eV": -5.1, "lower_mark_eV": -6.7, "upper_mark_eV": -3.0}}, "states_at_the_fermi_level_per_eV_per_atom": 0.22, "mean_states_per_eV_per_atom_in_ranges_from_the_fermi_level": {"−1.5 to 0 eV": 0.29, "−0.3 to 0 eV": 0.17, "0 to 0.3 eV": 0.32, "0 to 1.5 eV": 0.5}, "shares_at_the_fermi_level_percent": {"Ti 3d": 57, "Zr 4d": 33, "S 3p": 3, "C 2p": 3, "the rest": 3}, "states_at_the_fermi_level_per_eV_per_atom_of_its_element": {"Zr 4d": 0.29, "Ti 3d": 0.5, "C 2p": 0.026, "S 3p": 0.028}}, "structure": {"cell": {"a": 3.323, "c": 11.706}, "sites": [["Zr", "2b", "1/3", "2/3", 0], ["Ti", "2b", "1/3", "2/3", 0.3005], ["C", "2a", 0, 0, 0.3911], ["S", "2b", "1/3", "2/3", 0.6577]], "relaxed_in": "r²SCAN", "starting_structure": "a calculated one from the Open Quantum Materials Database"}, "ground_state": {"method": "r²SCAN", "program": "our DFT code", "energy_above_hull_meV_per_atom": 33, "magnetic_order": "none"}, "notes_on_the_results": {"notes": ["Part of Zr 4d lies far down, among the s bands, which pull its lower mark down to −9.7 eV, and can pull its centre too, which comes out at −3.74 eV, so neither is given as a value.", "Within 1.5 eV of the Fermi level the density of states, per eV and atom and averaged over about 0.1 eV, is highest (0.90) at the upper end of that range. Within 1.5 eV of the Fermi level it is lowest (0.17) at −0.10 eV."]}, "run_times": {"this_property": ["Our DFT code, r²SCAN single point with density of states (8 atoms, 432 k-points, 3,174-point k-mesh for the density of states): 47 s on 4 vCPUs (AMD EPYC)."]}}